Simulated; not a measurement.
{"material": "amorphous SiO₂/largely crystalline HfO₂ with an oxide layer of 75% Y and 25% Gd", "family": "dipole layers between amorphous silica and largely crystalline hafnia", "design": {"dopant": "Y", "codopant": "Gd", "share": 25}, "added_cations_1e14_per_cm2": {"Gd": 1.81, "Y": 5.44}, "method": "Learned potentials made this structure. NEP89 quenched the two films, and PET-MAD relaxed them, and then, with every mass set to 25 u, melted the middle of the stack at 5000 K, held it at 3200 K for 4.5 ps, cooled it to 1400 K in 9 ps and then to 100 K, and relaxed it. r²SCAN in VASP at 420 eV (PAW, Γ point, dipole correction) then relaxed it for up to 12 steps, towards 0.12 eV/Å. Atoms tagged 0 stayed where the potentials put them, and those tagged 2 moved as one body. A threshold shift is the vacuum step of a blank, which is the same stack with a layer of HfO₂, less this stack's. The learned potential is poor for open 4f shells, so it melted Y in place of Gd, and only the DFT relaxation tells the two apart. There Gd is trivalent, with its 4f electrons held in the core, so their levels are left out of the gap. Our DFT code has no PAW file of Eu, Gd or Yb with 4f in the core, so VASP calculated these cells. The undoped ones are our DFT code's.", "check_against_measurements": "This method missed its check: for six elements, differences between mean shifts were 0.32 V off, where 0.25 was allowed and predicting no change gives 0.44. That supports a large change's direction, and not its size. The other quantities are unchecked. Measured with Gd alone, in other stacks: about −0.35 V from a cap of unknown dose, though +0.11 V without the gate's silicon overlayer (Caraveo-Frescas et al., Applied Physics Letters, 2012). Measured with Y alone, in other stacks: −0.14 V for 0.1 nm of its oxide, and −0.22 V for 0.7 nm (Zheng et al., IEEE Transactions on Electron Devices, 2022).", "limits": "There is no silicon channel, gate metal or fixed charge, and the layer was put at the interface by hand. The potentials have no explicit long-range electrostatics. PET-MAD's energies favour large dipoles more than r²SCAN's do, so it probably exaggerates differences between layers. The slab's free faces can set its gap. The melt's height is fixed by an assumed volume for each oxide, which the added thickness mostly repeats.", "note": "This is one small glass. Its step scatters from glass to glass by 0.6 to 1.2 V, depending on the layer, so only the mean of many is a prediction. A state's shares are of its weight inside VASP's PAW spheres, and another division would give other shares.", "zero_of_the_shifts": "The blank only adds HfO₂ to HfO₂, which should shift nothing, yet its vacuum step lies 0.26 ± 0.05 V from that of the stack with no layer, for an unknown cause. So the zero of these shifts is unsure by about that much, and those from the blank were mostly more negative than the measured ones.", "threshold_shift_of_all_cells_V": {"mean": -0.417, "standard_error": 0.066, "cells": 128, "mean_from_the_stack_with_no_layer": -0.152}, "r2SCAN": {"vacuum_step_hafnia_less_silica_eV": -1.235, "slab_gap_eV": 4.442, "highest_filled_state_shares": {"O": 0.89, "Si": 0.0, "Hf": 0.11, "Y": 0.0, "Gd": 0.0}, "lowest_empty_state_shares": {"O": 0.18, "Si": 0.0, "Hf": 0.79, "Y": 0.01, "Gd": 0.02}, "threshold_shift_V": 0.145, "largest_force_left_eV_per_angstrom": 0.146, "dopants": {"Gd": {"effective_coordination_number": 5.92, "oxygen_bond_angstrom": 2.332, "share_of_its_oxygens_on_Si": 0.15, "share_of_its_oxygens_on_Hf": 0.92}, "Y": {"effective_coordination_number": 5.06, "oxygen_bond_angstrom": 2.265, "share_of_its_oxygens_on_Si": 0.56, "share_of_its_oxygens_on_Hf": 0.52}}, "Si_O_Si_bridges": 40, "oxygens_on_one_Si": 16, "O_O_bonds": 0}, "structure_from_the_learned_potentials": {"cell_angstrom": [10.5, 10.5, 30.0], "elements": "O O O Si O O Si Si O O O O O O Si O O Si Si O O O Si O O Si Si Si Si O O O Si Si O O O O O O O O O Si O Si O O O O O O Si Si Si O Si O Si O Si O O Si O Si Si O O O O O O O Hf Hf O O O Hf O O O Hf O Hf Hf O O O O Hf O Hf O O Hf O Hf O Hf O O Hf O Hf O O O O O O Hf O O O O Hf Hf Hf O O O O O Hf O Hf O O O Hf Hf Hf O O Hf O Hf O O O O O O O Y Y O O Y O Gd Y O Y O O O Y O O Gd O", "tags": "01010100010011000111100111110000001010000111001100110011100000001111001121211112211112222111111121111222212212222111221122211112121121122122112111111111111111111111", "positions_angstrom": [[1.491, 1.993, 9.107], [2.11, 4.409, 10.501], [9.067, 2.102, 5.601], [6.448, 9.064, 11.173], [9.126, 8.83, 7.759], [5.186, 8.478, 10.349], [10.117, 4.784, 8.483], [3.852, 3.66, 6.77], [1.049, 8.034, 7.825], [7.136, 10.172, 10.161], [8.272, 7.332, 5.758], [5.706, 0.946, 8.328], [7.391, 2.228, 9.98], [0.114, 10.292, 8.951], [5.2, 6.271, 7.385], [8.322, 10.027, 5.563], [3.523, 3.583, 8.33], [0.992, 0.693, 9.937], [4.278, 2.899, 12.146], [3.548, 4.017, 13.094], [7.872, 9.961, 14.267], [2.605, 4.09, 5.858], [10.39, 8.672, 8.761], [2.088, 10.091, 10.523], [10.355, 5.85, 11.966], [0.48, 1.715, 12.756], [9.408, 10.339, 14.582], [9.85, 4.409, 11.572], [1.323, 4.971, 6.232], [8.034, 4.657, 5.955], [4.728, 7.453, 6.379], [4.507, 6.543, 8.832], [7.152, 0.854, 9.079], [3.943, 8.838, 6.675], [2.719, 7.512, 10.349], [4.949, 4.838, 6.68], [9.935, 4.35, 9.988], [9.481, 3.463, 7.779], [6.614, 1.457, 5.882], [8.233, 0.871, 7.86], [0.058, 4.29, 5.493], [5.623, 9.682, 12.477], [4.572, 1.715, 13.261], [4.017, 7.914, 9.451], [1.112, 4.947, 7.86], [1.286, 8.006, 6.213], [0.158, 1.106, 11.284], [3.556, 2.354, 10.793], [4.82, 10.1, 6.248], [6.773, 6.34, 7.646], [0.093, 3.321, 12.573], [0.153, 8.158, 10.307], [9.26, 3.594, 6.162], [5.319, 1.043, 6.738], [2.638, 3.163, 9.652], [7.324, 1.826, 12.658], [7.154, 2.868, 11.432], [9.29, 6.03, 7.843], [9.034, 8.709, 6.134], [0.013, 8.662, 5.485], [8.076, 6.075, 6.762], [2.578, 8.879, 5.824], [1.52, 6.485, 5.735], [8.101, 0.973, 6.237], [4.434, 4.814, 18.538], [3.764, 5.932, 17.547], [1.647, 8.595, 10.952], [1.766, 8.27, 12.502], [3.565, 8.89, 8.254], [4.25, 2.17, 6.342], [5.704, 3.558, 11.642], [1.897, 1.312, 13.341], [6.839, 5.383, 23.809], [0.22, 8.774, 18.421], [4.127, 5.62, 23.909], [3.986, 9.916, 16.979], [2.763, 8.729, 15.902], [1.282, 6.046, 14.106], [0.099, 7.396, 20.594], [4.243, 1.717, 23.948], [8.151, 0.268, 23.951], [7.108, 1.743, 15.44], [6.954, 3.635, 20.562], [4.848, 9.198, 20.175], [4.563, 3.252, 15.722], [6.908, 7.31, 23.122], [1.344, 3.576, 22.34], [5.205, 7.333, 24.342], [10.424, 3.5, 23.928], [0.823, 10.042, 20.551], [8.311, 6.438, 14.226], [8.442, 6.019, 16.13], [7.786, 5.666, 18.115], [6.281, 2.93, 16.855], [8.216, 1.308, 21.513], [7.833, 2.891, 18.094], [9.501, 9.09, 23.744], [2.66, 7.131, 21.085], [3.708, 5.598, 20.292], [8.417, 0.142, 18.94], [7.288, 1.768, 19.625], [7.967, 8.068, 24.515], [8.254, 6.193, 21.978], [9.117, 5.12, 23.502], [5.634, 1.966, 22.515], [0.99, 5.076, 15.67], [2.657, 2.126, 22.866], [4.837, 5.407, 22.094], [9.574, 4.322, 15.671], [2.272, 5.032, 23.346], [2.921, 0.009, 24.108], [8.426, 9.023, 22.034], [6.329, 3.888, 22.36], [8.069, 7.848, 19.578], [3.398, 9.658, 21.677], [2.407, 4.231, 20.721], [10.2, 6.78, 23.988], [4.116, 8.946, 23.578], [6.576, 7.259, 18.26], [6.217, 0.539, 13.838], [4.574, 3.667, 24.423], [5.435, 0.027, 24.068], [7.962, 3.307, 23.407], [9.792, 1.273, 13.838], [6.892, 4.53, 15.513], [9.382, 9.302, 20.07], [2.975, 0.961, 16.413], [9.328, 1.812, 23.285], [5.692, 9.179, 18.119], [0.149, 0.362, 23.896], [3.253, 9.528, 18.905], [3.024, 2.198, 14.901], [6.771, 0.127, 22.442], [1.715, 8.396, 19.706], [5.862, 1.278, 17.917], [2.82, 7.36, 23.804], [1.63, 0.23, 22.375], [5.147, 10.013, 15.253], [1.236, 6.837, 22.597], [5.741, 8.781, 22.175], [0.338, 1.856, 21.851], [10.436, 5.06, 21.86], [0.778, 8.806, 22.711], [6.046, 0.249, 20.469], [7.607, 8.086, 11.607], [9.589, 10.41, 16.182], [0.542, 8.623, 16.306], [4.819, 5.284, 14.838], [4.088, 6.788, 13.445], [1.483, 3.208, 15.314], [3.6, 8.748, 13.79], [7.7, 7.954, 16.692], [9.079, 5.916, 20.043], [8.403, 3.274, 14.304], [5.052, 6.648, 16.821], [2.3, 5.792, 12.233], [10.377, 6.582, 16.608], [8.257, 4.031, 11.908], [10.324, 9.094, 14.138], [9.299, 7.569, 12.808], [2.944, 5.397, 16.279], [5.253, 7.226, 19.891], [7.439, 10.2, 16.936], [2.772, 6.734, 18.568]]}, "structure_after_r2SCAN": {"cell_angstrom": [10.5, 10.5, 30.0], "elements": "O O O Si O O Si Si O O O O O O Si O O Si Si O O O Si O O Si Si Si Si O O O Si Si O O O O O O O O O Si O Si O O O O O O Si Si Si O Si O Si O Si O O Si O Si Si O O O O O O O Hf Hf O O O Hf O O O Hf O Hf Hf O O O O Hf O Hf O O Hf O Hf O Hf O O Hf O Hf O O O O O O Hf O O O O Hf Hf Hf O O O O O Hf O Hf O O O Hf Hf Hf O O Hf O Hf O O O O O O O Y Y O O Y O Gd Y O Y O O O Y O O Gd O", "tags": "01010100010011000111100111110000001010000111001100110011100000001111001121211112211112222111111121111222212212222111221122211112121121122122112111111111111111111111", "positions_angstrom": [[1.491, 1.993, 9.107], [2.1, 4.444, 10.474], [9.067, 2.102, 5.601], [6.488, 9.088, 11.186], [9.126, 8.83, 7.759], [5.281, 8.454, 10.308], [10.117, 4.784, 8.483], [3.852, 3.66, 6.77], [1.049, 8.034, 7.825], [7.183, 10.181, 10.162], [8.272, 7.332, 5.758], [5.706, 0.946, 8.328], [7.329, 2.255, 9.952], [0.106, 10.296, 8.946], [5.2, 6.271, 7.385], [8.322, 10.027, 5.563], [3.523, 3.583, 8.33], [0.94, 0.727, 9.944], [4.201, 2.958, 12.123], [3.443, 4.074, 13.057], [7.759, 10.037, 14.282], [2.605, 4.09, 5.858], [10.39, 8.672, 8.761], [2.045, 10.16, 10.568], [10.285, 5.906, 11.785], [0.345, 1.782, 12.726], [9.305, 10.406, 14.577], [9.752, 4.45, 11.509], [1.323, 4.971, 6.232], [8.034, 4.657, 5.955], [4.728, 7.453, 6.379], [4.507, 6.543, 8.832], [7.152, 0.854, 9.079], [3.943, 8.838, 6.675], [2.766, 7.598, 10.403], [4.949, 4.838, 6.68], [9.942, 4.261, 9.955], [9.481, 3.463, 7.779], [6.614, 1.457, 5.882], [8.233, 0.871, 7.86], [0.058, 4.29, 5.493], [5.61, 9.756, 12.427], [4.481, 1.79, 13.258], [4.054, 7.93, 9.461], [1.112, 4.947, 7.86], [1.286, 8.006, 6.213], [0.048, 1.175, 11.243], [3.506, 2.362, 10.785], [4.82, 10.1, 6.248], [6.773, 6.34, 7.646], [-0.058, 3.389, 12.566], [0.174, 8.168, 10.295], [9.26, 3.594, 6.162], [5.319, 1.043, 6.738], [2.613, 3.177, 9.637], [7.247, 1.919, 12.636], [7.071, 2.93, 11.384], [9.29, 6.03, 7.843], [9.034, 8.709, 6.134], [0.013, 8.662, 5.485], [8.076, 6.075, 6.762], [2.578, 8.879, 5.824], [1.52, 6.485, 5.735], [8.101, 0.973, 6.237], [3.981, 4.851, 18.478], [3.419, 6.02, 17.487], [1.632, 8.65, 10.965], [1.675, 8.326, 12.516], [3.565, 8.89, 8.254], [4.25, 2.17, 6.342], [5.616, 3.615, 11.601], [1.792, 1.392, 13.256], [6.436, 5.402, 23.706], [-0.07, 8.8, 18.387], [3.724, 5.639, 23.806], [3.875, 10.178, 16.983], [2.69, 8.891, 15.87], [0.949, 6.112, 13.987], [-0.222, 7.434, 20.525], [3.841, 1.736, 23.845], [7.748, 0.287, 23.848], [6.966, 1.861, 15.342], [6.511, 3.592, 20.466], [4.509, 9.175, 20.078], [4.33, 3.358, 15.707], [6.506, 7.329, 23.02], [0.942, 3.595, 22.237], [4.803, 7.352, 24.239], [10.022, 3.519, 23.825], [0.445, 10.101, 20.472], [8.281, 6.113, 14.107], [8.24, 6.075, 16.107], [7.49, 5.668, 18.011], [6.067, 2.953, 16.731], [7.811, 1.328, 21.422], [7.501, 2.812, 18.066], [9.099, 9.11, 23.641], [2.288, 7.155, 21.011], [3.299, 5.624, 20.218], [8.051, 0.123, 18.902], [6.906, 1.724, 19.576], [7.565, 8.087, 24.412], [7.851, 6.212, 21.875], [8.714, 5.139, 23.4], [5.232, 1.986, 22.412], [0.734, 5.154, 15.582], [2.255, 2.146, 22.764], [4.435, 5.426, 21.991], [9.369, 4.316, 15.845], [1.87, 5.052, 23.243], [2.519, 0.028, 24.005], [8.024, 9.043, 21.931], [5.926, 3.908, 22.258], [7.769, 7.843, 19.469], [2.978, 9.645, 21.547], [1.97, 4.283, 20.615], [9.798, 6.799, 23.886], [3.714, 8.966, 23.475], [6.268, 7.261, 18.191], [6.13, 0.63, 13.789], [4.172, 3.686, 24.32], [5.032, 0.047, 23.966], [7.559, 3.326, 23.304], [9.689, 1.321, 13.817], [6.671, 4.595, 15.493], [9.051, 9.286, 19.988], [2.731, 1.082, 16.307], [8.926, 1.831, 23.182], [5.453, 9.183, 18.105], [-0.253, 0.381, 23.793], [2.961, 9.592, 18.796], [2.842, 2.305, 14.814], [6.368, 0.146, 22.34], [1.42, 8.495, 19.686], [5.434, 1.25, 17.669], [2.418, 7.379, 23.701], [1.228, 0.25, 22.272], [5.064, 10.146, 15.244], [0.834, 6.857, 22.494], [5.339, 8.8, 22.072], [-0.075, 1.889, 21.76], [10.052, 5.089, 21.79], [0.376, 8.826, 22.608], [5.622, 0.282, 20.38], [7.655, 8.152, 11.703], [9.456, 10.465, 16.185], [0.484, 8.737, 16.313], [4.62, 5.362, 14.824], [3.908, 6.86, 13.443], [1.303, 3.338, 15.131], [3.494, 8.846, 13.821], [7.377, 7.921, 16.567], [8.785, 5.891, 19.957], [8.263, 3.492, 14.252], [4.774, 6.657, 16.805], [2.189, 5.844, 12.209], [10.146, 6.717, 16.472], [8.15, 4.125, 11.798], [10.223, 9.143, 14.163], [9.327, 7.499, 12.894], [2.64, 5.548, 16.168], [4.927, 7.213, 19.795], [7.23, 10.186, 16.803], [2.416, 6.843, 18.485]]}, "run_times": ["melt and quench of 2 cells with the learned potential PET-MAD, 64 runs (164 atoms): 2,762 to 4,802 s each on 4 vCPUs (AMD EPYC, Intel Xeon).", "r²SCAN relaxation in VASP, 128 runs (164 atoms): 996 to 7,577 s each on 16 vCPUs (AMD EPYC, Intel Xeon).", "HSE06 single point in VASP, 4 runs (164 atoms): 1,537 to 2,194 s each on 16 vCPUs (AMD EPYC, Intel Xeon)."]}